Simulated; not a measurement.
{"series": "Na through openings in monolayer h-BN", "what_changes": "the opening", "about": "These values are gathered from the members' own records, and the series may have further members that aren't given here. A pair of members is compared in the methods that have both. The methods disagree on it if two put it in opposite orders, each by more than any stated margin, and it's otherwise too close to tell if one is within that margin. Signs are counted likewise. A percentage is null where the mean size is within the margin. Agreement between methods doesn't show that they're right.", "quantities": [{"quantity": "the barrier for one neutral atom to pass through, from where it lands on the upper face (0 where it falls into the opening; a low one can hide a deep trap, as it leaves out the energy to get away), in eV", "methods_and_checks": ["Plane-wave PAW DFT in our DFT code, on a neutral, free-standing sheet. r²SCAN+rVV10 (in TaS₂ and NbS₂, rev-vdW-DF2) relaxed the minima and paths, which the learned potential PET-MAD-S 1.6 proposed, and the other functionals are single points at its structures. The barriers are unchecked, as we found no measured one for a metal's passage through a known opening. Against related measurements, mostly on supported sheets or bulk crystals, r²SCAN+rVV10 missed two of our marks. Taking a top under the free atom's energy plus 0.3 eV as passable, it gave 4 of 5 reported outcomes (3 of them inferred with DFT's help), but not the only one that was blocked, Au at bilayer silica. For K on graphene it gave a binding 46% (0.46 eV) stronger, and a height just over 7% lower, than those on graphite, against marks of 25% and 7%. It met our marks on 6 bond lengths in graphene's holes (1.2% off on average; 4 are EXAFS fits of N-doped carbon powders) and on adatoms' sites and magnetism (5 of 6 right, but not Co's site). The search can miss a lower path or minimum. A second one, with other random starts and twice the effort, moved 5 of 58 random cases' barriers by over 0.1 eV: one down by 0.4 eV (53%), and four up by 8 to 14%. Another learned potential led DFT to a barrier over 0.1 eV lower in 2 of 27 (by 4 to 5%), and to such a deeper minimum in 1 of 28 (by 7% of its binding). Cells about twice as large moved 10 barriers by 0.05 eV on average (1.5% of their mean, but 45% of the smallest), and their binding energies by up to 7%, though the cases that depend most on the k-mesh weren't among them. In 4 cases VASP, on the same structures, differed by up to 0.02 eV in the barrier (at most 8%) and up to 0.13 eV in the binding energy (29% of that one)."], "members": [{"member": "a 21.8° tilt boundary of pentagons and heptagons, with B–B bonds", "r²SCAN+rVV10": 5.88, "HSE06+rVV10": 6.12, "rev-vdW-DF2": 6.0, "RPBE": 5.8}, {"member": "a 21.8° tilt boundary of pentagons and heptagons, with N–N bonds", "r²SCAN+rVV10": 5.21, "HSE06+rVV10": 5.74, "rev-vdW-DF2": 5.35, "RPBE": 5.13}, {"member": "no defect", "r²SCAN+rVV10": 9.31, "HSE06+rVV10": 9.73, "rev-vdW-DF2": 9.27, "RPBE": 9.01}, {"member": "a single B vacancy", "note": "In r²SCAN+rVV10 the opening holds the atom 4.0 eV more tightly than the perfect sheet does, so getting away costs more than passing.", "r²SCAN+rVV10": 3.16, "HSE06+rVV10": 3.31, "rev-vdW-DF2": 3.02, "RPBE": 2.94}, {"member": "a single B vacancy whose 3 rim atoms are replaced by O", "r²SCAN+rVV10": 3.32, "HSE06+rVV10": 3.44, "rev-vdW-DF2": 3.41, "RPBE": 3.4}, {"member": "a single N vacancy", "r²SCAN+rVV10": 4.65, "HSE06+rVV10": 4.75, "rev-vdW-DF2": 4.75, "RPBE": 4.81}, {"member": "a divacancy", "note": "In r²SCAN+rVV10 the opening holds the atom 3.6 eV more tightly than the perfect sheet does, so getting away costs more than passing.", "r²SCAN+rVV10": 2.11, "HSE06+rVV10": 2.18, "rev-vdW-DF2": 2.09, "RPBE": 2.16}, {"member": "a four-atom hole (one B and its three neighbours)", "r²SCAN+rVV10": 0.48, "HSE06+rVV10": 0.48, "rev-vdW-DF2": 0.55, "RPBE": 0.66}, {"member": "a four-atom hole (one N and its three neighbours)", "note": "A negative barrier means that those single points put the top's structure under the landing's, so that they show no barrier at that structure. In r²SCAN+rVV10 the opening holds the atom 4.5 eV more tightly than the perfect sheet does, so getting away costs more than passing.", "r²SCAN+rVV10": 0.01, "HSE06+rVV10": 0.02, "rev-vdW-DF2": -0.02, "RPBE": -0.02}, {"member": "a four-atom hole (one N and its three neighbours) whose 6 rim atoms are replaced by O", "note": "From above the atom relaxes as far as it does from below, so no barrier was found on the way in. What holds it back is the depth of its minimum. In r²SCAN+rVV10 the opening holds the atom 0.7 eV more tightly than the perfect sheet does, so getting away costs more than passing.", "r²SCAN+rVV10": 0.0}, {"member": "a four-atom hole (one N and its three neighbours) whose 6 rim atoms each carry one H", "r²SCAN+rVV10": 1.21, "HSE06+rVV10": 1.34, "rev-vdW-DF2": 1.24, "RPBE": 1.26}, {"member": "a six-atom hole (one ring)", "note": "From above the atom relaxes as far as it does from below, so no barrier was found on the way in. What holds it back is the depth of its minimum. In r²SCAN+rVV10 the opening holds the atom 3.1 eV more tightly than the perfect sheet does, so getting away costs more than passing.", "r²SCAN+rVV10": 0.0}, {"member": "a six-atom hole (one ring) whose 6 rim atoms each carry one H", "r²SCAN+rVV10": 1.12, "HSE06+rVV10": 1.33, "rev-vdW-DF2": 1.17, "RPBE": 1.11}], "agreement": {"margin": 0.1, "all methods": {"on_each_member's_sign": {"agree": 10, "disagree": 0, "too_close_to_tell": 1}, "on_each_pair's_order": {"agree": 54, "disagree": 0, "too_close_to_tell": 1}}, "HSE06+rVV10 against r²SCAN+rVV10": {"on_each_member's_sign": {"agree": 10, "disagree": 0, "too_close_to_tell": 1}, "on_each_pair's_order": {"agree": 54, "disagree": 0, "too_close_to_tell": 1}, "mean_difference": 0.18, "mean_absolute_difference_as_percent_of_the_mean_size": 5.4, "mean_absolute_difference_in_changes_between_members_as_percent_of_their_mean_size": 5.7}, "rev-vdW-DF2 against r²SCAN+rVV10": {"on_each_member's_sign": {"agree": 10, "disagree": 0, "too_close_to_tell": 1}, "on_each_pair's_order": {"agree": 54, "disagree": 0, "too_close_to_tell": 1}, "mean_difference": 0.0336, "mean_absolute_difference_as_percent_of_the_mean_size": 2.3, "mean_absolute_difference_in_changes_between_members_as_percent_of_their_mean_size": 3.0}, "RPBE against r²SCAN+rVV10": {"on_each_member's_sign": {"agree": 10, "disagree": 0, "too_close_to_tell": 1}, "on_each_pair's_order": {"agree": 54, "disagree": 0, "too_close_to_tell": 1}, "mean_difference": -0.0182, "mean_absolute_difference_as_percent_of_the_mean_size": 3.4, "mean_absolute_difference_in_changes_between_members_as_percent_of_their_mean_size": 5.4}}}, {"quantity": "the atom's binding energy in the deepest minimum that was found at the opening with the sheet's atoms in their places, from the free atom (positive where it binds), in eV", "methods_and_checks": ["Plane-wave PAW DFT in our DFT code, on a neutral, free-standing sheet. r²SCAN+rVV10 (in TaS₂ and NbS₂, rev-vdW-DF2) relaxed the minima and paths, which the learned potential PET-MAD-S 1.6 proposed, and the other functionals are single points at its structures. The barriers are unchecked, as we found no measured one for a metal's passage through a known opening. Against related measurements, mostly on supported sheets or bulk crystals, r²SCAN+rVV10 missed two of our marks. Taking a top under the free atom's energy plus 0.3 eV as passable, it gave 4 of 5 reported outcomes (3 of them inferred with DFT's help), but not the only one that was blocked, Au at bilayer silica. For K on graphene it gave a binding 46% (0.46 eV) stronger, and a height just over 7% lower, than those on graphite, against marks of 25% and 7%. It met our marks on 6 bond lengths in graphene's holes (1.2% off on average; 4 are EXAFS fits of N-doped carbon powders) and on adatoms' sites and magnetism (5 of 6 right, but not Co's site). The search can miss a lower path or minimum. A second one, with other random starts and twice the effort, moved 5 of 58 random cases' barriers by over 0.1 eV: one down by 0.4 eV (53%), and four up by 8 to 14%. Another learned potential led DFT to a barrier over 0.1 eV lower in 2 of 27 (by 4 to 5%), and to such a deeper minimum in 1 of 28 (by 7% of its binding). Cells about twice as large moved 10 barriers by 0.05 eV on average (1.5% of their mean, but 45% of the smallest), and their binding energies by up to 7%, though the cases that depend most on the k-mesh weren't among them. In 4 cases VASP, on the same structures, differed by up to 0.02 eV in the barrier (at most 8%) and up to 0.13 eV in the binding energy (29% of that one)."], "members": [{"member": "a 21.8° tilt boundary of pentagons and heptagons, with B–B bonds", "r²SCAN+rVV10": 0.37, "HSE06+rVV10": 0.28, "rev-vdW-DF2": 0.36, "RPBE": 0.15}, {"member": "a 21.8° tilt boundary of pentagons and heptagons, with N–N bonds", "r²SCAN+rVV10": 0.17, "HSE06+rVV10": 0.16, "rev-vdW-DF2": 0.19, "RPBE": -0.03}, {"member": "no defect", "r²SCAN+rVV10": 0.14, "HSE06+rVV10": 0.14, "rev-vdW-DF2": 0.15, "RPBE": -0.02}, {"member": "a single B vacancy", "r²SCAN+rVV10": 4.15, "HSE06+rVV10": 4.09, "rev-vdW-DF2": 4.09, "RPBE": 3.78}, {"member": "a single B vacancy whose 3 rim atoms are replaced by O", "r²SCAN+rVV10": 0.47, "HSE06+rVV10": 0.41, "rev-vdW-DF2": 0.41, "RPBE": 0.06}, {"member": "a single N vacancy", "r²SCAN+rVV10": 0.98, "HSE06+rVV10": 0.97, "rev-vdW-DF2": 1.07, "RPBE": 0.92}, {"member": "a divacancy", "r²SCAN+rVV10": 3.71, "HSE06+rVV10": 3.65, "rev-vdW-DF2": 3.57, "RPBE": 3.28}, {"member": "a four-atom hole (one B and its three neighbours)", "r²SCAN+rVV10": 0.72, "HSE06+rVV10": 0.56, "rev-vdW-DF2": 0.51, "RPBE": 0.29}, {"member": "a four-atom hole (one N and its three neighbours)", "r²SCAN+rVV10": 4.61, "HSE06+rVV10": 4.06, "rev-vdW-DF2": 3.48, "RPBE": 2.91}, {"member": "a four-atom hole (one N and its three neighbours) whose 6 rim atoms are replaced by O", "r²SCAN+rVV10": 0.88, "HSE06+rVV10": 0.81, "rev-vdW-DF2": 0.95, "RPBE": 0.44}, {"member": "a four-atom hole (one N and its three neighbours) whose 6 rim atoms each carry one H", "r²SCAN+rVV10": 0.19, "HSE06+rVV10": 0.18, "rev-vdW-DF2": 0.2, "RPBE": -0.02}, {"member": "a six-atom hole (one ring)", "r²SCAN+rVV10": 3.28, "HSE06+rVV10": 3.14, "rev-vdW-DF2": 2.99, "RPBE": 2.81}, {"member": "a six-atom hole (one ring) whose 6 rim atoms each carry one H", "r²SCAN+rVV10": 0.17, "HSE06+rVV10": 0.15, "rev-vdW-DF2": 0.16, "RPBE": -0.01}], "agreement": {"margin": 0.1, "all methods": {"on_each_member's_sign": {"agree": 8, "disagree": 0, "too_close_to_tell": 5}, "on_each_pair's_order": {"agree": 61, "disagree": 2, "too_close_to_tell": 15}}, "HSE06+rVV10 against r²SCAN+rVV10": {"on_each_member's_sign": {"agree": 13, "disagree": 0}, "on_each_pair's_order": {"agree": 68, "disagree": 0, "too_close_to_tell": 10}, "mean_difference": -0.0954, "mean_absolute_difference_as_percent_of_the_mean_size": 6.3, "mean_absolute_difference_in_changes_between_members_as_percent_of_their_mean_size": 6.8}, "rev-vdW-DF2 against r²SCAN+rVV10": {"on_each_member's_sign": {"agree": 13, "disagree": 0}, "on_each_pair's_order": {"agree": 67, "disagree": 1, "too_close_to_tell": 10}, "mean_difference": -0.132, "mean_absolute_difference_as_percent_of_the_mean_size": 10.6, "mean_absolute_difference_in_changes_between_members_as_percent_of_their_mean_size": 14.9}, "RPBE against r²SCAN+rVV10": {"on_each_member's_sign": {"agree": 8, "disagree": 0, "too_close_to_tell": 5}, "on_each_pair's_order": {"agree": 63, "disagree": 2, "too_close_to_tell": 13}, "mean_difference": -0.406, "mean_absolute_difference_as_percent_of_the_mean_size": 26.6, "mean_absolute_difference_in_changes_between_members_as_percent_of_their_mean_size": 19.2}}}]}